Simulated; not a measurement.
{"formula": "Ni3MnTe8", "space_group": "C2/m", "property": "relaxed structure and formation energy", "method": {"name": "r²SCAN+rVV10", "program": "dft", "known_error": "On layered crystals in our tests, it missed measured formation enthalpies by 0.08 eV per atom and volumes by 1.9% on average. Its competing phases and elements may have used any of our builds. Put on one zero, their energies agreed within 0.13 meV per atom in nine of ten, but about one magnetic run in fifty ended in another state."}, "notes": ["A learned potential took the relaxation's first steps, and DFT finished it. No distortion of lower symmetry was looked for, except any that an order of spins or orbitals brings, so the crystal may be unstable against one.", "The values with spin–orbit coupling rest on a further run, with no atom moved and the spins started along c. All the others leave it out.", "The hull is built from a list of measured and predicted phases of these elements, in the same method. Most of those were relaxed by a learned potential and then loosely by DFT, which in a few left the potential's cell as it was.", "In our tests the cohesive energies of 22 transition metals missed by 0.4 eV per atom on average, and a compound carries its elements' errors in proportion.", "The states at the Fermi level are averaged over about 0.1 eV.", "A label such as Ni1 counts that element's sites, in the structure's order.", "Our list of phases has no other structure of this formula, so none was compared.", "r²SCAN+rVV10 can give a metal moments that are too large, or that the real one lacks, and can choose the wrong order."], "values": {"formation_energy_eV_per_atom": -0.257, "energy_above_hull_meV_per_atom": 30, "cohesive_energy_eV_per_atom": 3.44, "band_gap_eV": 0.0, "states_at_fermi_level_per_eV_per_atom": 0.49, "unenhanced_sommerfeld_coefficient_mJ_per_K2_per_mol_of_atoms": 1.15, "density_g_per_cm3": 7.35, "volume_Å3_per_atom": 23.55, "magnetic_order": "antiferromagnetic", "kind_of_order_is_decided_in_this_method": true, "net_moment_μB_per_formula_unit": 0.0, "formation_energy_with_spin_orbit_eV_per_atom": -0.257, "band_gap_with_spin_orbit_eV": 0.0, "states_at_fermi_level_with_spin_orbit_per_eV_per_atom": 0.49, "dimensions_of_bonding": 2, "is_polar": false, "nearest_neighbours_Å": {"Ni–Te": 2.57, "Mn–Te": 2.66}, "neighbours": {"Ni1": "6 Te (4 at 2.59 and 2 at 2.60 Å) [NiTe₆ octahedron, angles 83 to 97°]", "Ni2": "6 Te (2 at 2.57, 2 at 2.58 and 2 at 2.60 Å) [NiTe₆ octahedron, angles 82 to 98°]", "Mn": "6 Te (2 at 2.66 and 4 at 2.68 Å) [MnTe₆ octahedron, angles 83 to 97°]", "Te1": "3 Ni (2 at 2.58 and 1 at 2.60 Å)", "Te2": "2 Ni at 2.57 Å and 1 Mn at 2.66 Å", "Te3": "2 Ni at 2.59 and 2.60 Å and 1 Mn at 2.68 Å"}, "shortest_distances_of_other_pairs_Å": {"Ni–Ni": 3.88, "Ni–Mn": 3.88}, "lowest_mixture_of_other_formulas": [{"formula": "NiTe2", "space_group": "P-3m1", "share_of_atoms": 0.75, "formation_energy_eV_per_atom": -0.245, "structure_is_from": "the Materials Project"}, {"formula": "MnTe2", "space_group": "P-3m1", "share_of_atoms": 0.25, "formation_energy_eV_per_atom": -0.41, "structure_is_by_analogy": true}], "energy_above_that_mixture_meV_per_atom": 30}, "structure": {"cell": {"a": 10.855, "b": 7.759, "c": 8.626, "beta": 128.92}, "sites": [["Ni", "2a", 0, 0, 0], ["Ni", "4f", 0.25, 0.25, 0.5], ["Mn", "2b", 0, 0.5, 0], ["Te", "4i", 0.048, 0, 0.3354], ["Te", "4i", 0.4499, 0, 0.6555], ["Te", "8j", 0.211, 0.2427, 0.1697]], "relaxed_in": "r²SCAN+rVV10", "before_relaxation": {"source": "a calculated one from the Alexandria database", "space_group": "C2/m", "cell": {"a": 11.026, "b": 7.775, "c": 8.673, "beta": 129.25}, "sites": [["Ni", "2a", 0, 0, 0], ["Ni", "4f", 0.25, 0.25, 0.5], ["Mn", "2b", 0, 0.5, 0], ["Te", "4i", 0.0495, 0, 0.3347], ["Te", "4i", 0.4505, 0, 0.6604], ["Te", "8j", 0.2073, 0.2477, 0.1652]]}}, "notes_on_the_results": {"notes": ["Through its 6 Te, each Ni shares edges with 4 Ni and 2 Mn. Through its 6 Te, Mn shares edges with 6 Ni.", "The strongest bonds, judged by their lengths, form layers, and the shortest contact between those is Te–Te at 3.47 Å.", "The formation energy is relative to ferromagnetic fcc Ni, antiferromagnetic δ-Mn (lower in r²SCAN+rVV10 than its usual form) and trigonal Te.", "The MnTe₂ in the mixture lies 5 meV per atom below a measured form, which is in space group Pa-3 (COD 1011352).", "The relaxed crystal is itself among the listed phases, one from Alexandria."]}, "run_times": {"relaxation_and_ground_state": ["The learned potential PET-OMat, first guess at the structure, which DFT may not use (12 atoms): 9 s on 4 vCPUs (AMD EPYC).", "r²SCAN+rVV10 single point (12 atoms, 36 k-points, spin-polarised): 20 s on 4 vCPUs (AMD EPYC).", "r²SCAN+rVV10 single point, 10 runs (spin-polarised, light settings): from 15 s (12 atoms, 150 k-points) to 81 s (48 atoms, 45 k-points) on 16 vCPUs (AMD EPYC), summing to 5.5 min.", "r²SCAN+rVV10 relaxation, 4 runs (spin-polarised): from 51 s (12 atoms, 150 k-points, 7 steps) to 1.9 min (24 atoms, 80 k-points, 7 steps) on 16 vCPUs (AMD EPYC), summing to 5.7 min.", "r²SCAN+rVV10 single point with band energies (24 atoms, 168 k-points, bands at 138 k-points, spin-polarised): 2.5 min on 16 vCPUs (AMD EPYC).", "r²SCAN+rVV10 single point with density of states (24 atoms, 36 k-points, 288-point k-mesh for the density of states, spin-polarised): 66 s on 16 vCPUs (AMD EPYC).", "r²SCAN+rVV10+SOC single point with density of states (24 atoms, 36 k-points, 288-point k-mesh for the density of states): 3.8 min on 16 vCPUs (AMD EPYC).", "Together these used 5.0 vCPU-hours."]}}